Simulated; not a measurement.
{"formula": "Sc2Au4ZnAl", "space_group": "R-3m", "property": "electric field gradients and quadrupole couplings", "method": {"name": "r²SCAN", "program": "dft", "known_error": "These runs use's own PAW data, which differ from the ground state's."}, "notes": ["The gradients are for atoms at rest. Vzz is the tensor's principal value of largest size. A coupling is the size of eQVzz/h, for the isotope's tabulated quadrupole moment Q (Stone, IAEA, INDC(NDS)-0833, 2021). A site's number counts its element's sites in the structure's order.", "Spin–orbit coupling is left out, which can move the gradients at and beside Au. In our tests it moved some heavy elements' by next to nothing, and Bi's in Bi₂Se₃ by over half."], "caution": "Some of these results are doubtful; see the notes after them.", "structure": {"cell": {"a": 4.621, "c": 22.685}, "sites": [["Sc", "6c", 0, 0, 0.2522], ["Au", "6c", 0, 0, 0.1276], ["Au", "6c", 0, 0, 0.3776], ["Zn", "3a", 0, 0, 0], ["Al", "3b", 0, 0, 0.5]], "relaxed_in": "r²SCAN", "starting_structure": "a calculated one from the Alexandria database"}, "values": {"sites": {"Sc": {"Vzz_1e21_V_per_m2": 0.05, "asymmetry": 0.0, "isotope": "45Sc", "quadrupole_coupling_size_MHz": 0.282, "highest_NQR_line_MHz": 0.06}, "Au1": {"Vzz_1e21_V_per_m2": 3.33, "asymmetry": 0.0, "Vzz_axis": "along c (along its bonds to Sc and Zn)", "isotope": "197Au", "quadrupole_coupling_size_MHz": 44.1, "highest_NQR_line_MHz": 22.0}, "Au2": {"Vzz_1e21_V_per_m2": -4.83, "asymmetry": 0.0, "Vzz_axis": "along c (along its bonds to Al and Sc)", "isotope": "197Au", "quadrupole_coupling_size_MHz": 63.8, "highest_NQR_line_MHz": 31.9}, "Zn": {"Vzz_1e21_V_per_m2": -0.01}, "Al": {"Vzz_1e21_V_per_m2": -0.19, "asymmetry": 0.0, "isotope": "27Al", "quadrupole_coupling_size_MHz": 0.69, "highest_NQR_line_MHz": 0.207}}}, "ground_state": {"method": "r²SCAN", "program": "dft", "energy_above_hull_meV_per_atom": 30, "magnetic_order": "none"}, "notes_on_the_results": {"notes": ["By Löwdin's projections in the DFT code, Au1's d orbitals hold 9.63 electrons, and dxy + dx²−y² − (dxz + dyz)/2 − dz² is −0.02, with z along the axis of Vzz; Au2's d orbitals hold 9.65 electrons, and dxy + dx²−y² − (dxz + dyz)/2 − dz² is +0.01, with z along the axis of Vzz. These counts move charge from anions to cations, so they compare only between sites with like neighbours, and to about 0.03 electron. A positive imbalance makes Vzz more positive, but uneven p orbitals, which aren't counted, often outweigh it.", "The gradient at Au1 and Au2 is less sure than the known error says. Those of linear gold(I) were 11 to 38% too small, and those of square-planar gold(III) up to 1.9 mm/s off, most of all where the measured one is near zero.", "At Sc, Zn and Al, a coarser mesh of k-points may change the gradient by up to a quarter, or by 0.04 × 10²¹ V/m² where it is small.", "At Zn the asymmetry comes out as 0.00, and 67Zn's coupling and highest NQR line as 0.04 and 0.012 MHz. Only Vzz is given as a value, and it shows only that the gradient is near zero, since in a metal so small a one may be mostly the k-mesh's noise."]}, "run_times": {"this_property": ["r²SCAN single point with electric field gradients (8 atoms, 2,916 k-points): 60 s on 4 vCPUs (Intel Xeon).", "r²SCAN single point with electric field gradients on a coarser k-mesh as a check (8 atoms, 1,372 k-points): 45 s on 4 vCPUs (Intel Xeon).", "r²SCAN single point (8 atoms, 784 k-points): 25 s on 4 vCPUs (AMD EPYC).", "Together these used 8.7 vCPU-minutes."]}}